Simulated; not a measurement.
{"formula": "CeRhIn", "space_group": "P-62m", "property": "orbital make-up of the electronic states", "method": {"name": "r²SCAN, with Löwdin's projections of the states", "program": "our DFT code", "known_error": "In our tests on 61 crystals, our DFT code and VASP agreed within 0.05 eV on a centre and 1 point on a share nine times in ten, but another choice of orbitals often changes a share by 10 to 60% of itself, and typically moves a centre by 0.1 eV, or by 0.3 for an early metal's d and 0.7 for a metal's p."}, "notes": ["Our DFT code projects the states on free atoms' orbitals, made orthogonal by Löwdin's method, and our own script averages over energy, so counts and shares are approximate.", "A shell's centre is the mean energy of the middle 80% of its filled states, over all its element's atoms, and its marks are the means around their 10% and 90% points. Its count includes its share of the bonds, so a formally empty shell has one too.", "Energies are from the Fermi level, and states are counted down to −12 eV, or −17 for Ce 5d, In 5s and In 5p. A shell may have gaps between its marks, so its centre is a mean and needn't be a level. Weight in a distant band can pull a mark far out, and the centre too.", "Densities of states are of both spins, and are converged to about 5%, except beside narrow peaks and in dips. Those at the Fermi level are averaged over about 0.1 eV, so beside a steep edge they take in its tail.", "The rest of the states lies in shells that aren't named, such as most elements' outer s, or in no orbital, as between the atoms. Most metals' empty p shells aren't projected on, so their neighbours' counts and shares take in part of that weight.", "The d shell of Ce is wide enough to take in part of the neighbours' states, so its weight in the filled states and at the Fermi level can be too high.", "These states are calculated without spin–orbit coupling, which would split Ce 4f and In 5p.", "The remaining notes are on the crystal's structure and ground state.", "A real form can lie above another if it is made at high pressure or temperature. DFT can also misrank two forms, as r²SCAN puts rutile above anatase, and hcp Co above bcc.", "r²SCAN leaves the 4f electron of trivalent Ce at the Fermi level, which can make an insulator a metal. A partly filled 4f shell has several states in r²SCAN, and a calculation can end in one that is up to 0.1 eV per atom above the lowest.", "r²SCAN can give a metal moments that are too large, or that the real one lacks, and can choose the wrong order."], "caution": "The crystal's structure or ground state is in some doubt; see the notes after the results.", "values": {"filled_shells": {"Ce 5d": {"electrons_per_atom": 2.2, "centre_eV": -2.26, "lower_mark_eV": -5.1, "upper_mark_eV": -0.3}, "Ce 4f": {"electrons_per_atom": 1.2, "centre_eV": -0.32, "lower_mark_eV": -2.0, "upper_mark_eV": 0.0}, "Rh 4d": {"electrons_per_atom": 8.4, "centre_eV": -2.23, "lower_mark_eV": -3.2, "upper_mark_eV": -1.2}, "In 5s": {"electrons_per_atom": 1.1, "centre_eV": -5.71, "lower_mark_eV": -7.4, "upper_mark_eV": -2.1}, "In 5p": {"electrons_per_atom": 1.9, "centre_eV": -2.3, "lower_mark_eV": -4.9, "upper_mark_eV": -0.3}}, "states_at_the_fermi_level_per_eV_per_atom": 1.54, "mean_states_per_eV_per_atom_in_ranges_from_the_fermi_level": {"−1.5 to 0 eV": 0.84, "−0.3 to 0 eV": 1.61, "0 to 0.3 eV": 1.08, "0 to 1.5 eV": 2.05}, "shares_at_the_fermi_level_percent": {"Ce 4f": 63, "Ce 5d": 14, "In 5p": 11, "Rh 4d": 7, "In 5s": 1, "the rest": 3}, "states_at_the_fermi_level_per_eV_per_atom_of_its_element": {"Ce 5d": 0.67, "Ce 4f": 2.91, "Rh 4d": 0.34, "In 5s": 0.04, "In 5p": 0.52}}, "structure": {"cell": {"a": 7.59, "c": 4.025}, "sites": [["Ce", "3f", 0.4135, 0, 0], ["Rh", "1a", 0, 0, 0], ["Rh", "2d", "1/3", "2/3", 0.5], ["In", "3g", 0.7523, 0, 0.5]], "relaxed_in": "r²SCAN", "starting_structure": "a calculated one from the Materials Project"}, "ground_state": {"method": "r²SCAN", "program": "our DFT code", "energy_above_hull_meV_per_atom": 34, "magnetic_order": "ferromagnetic", "kind_of_order_is_decided_in_this_method": false}, "notes_on_the_results": {"notes": ["Within 1.5 eV of the Fermi level the density of states, per eV and atom and averaged over about 0.1 eV, is highest (7.21) at +1.45 eV. Within 1.5 eV of the Fermi level it is lowest (0.38) at −0.80 eV.", "The remaining notes are on the crystal's structure and ground state.", "The crystal lies 34 meV per atom above another structure of this formula, one built by analogy with a form of LuRhIn, in space group Pnma.", "The magnetic order is undecided, since the lowest states are too close to rank with confidence."]}, "run_times": {"this_property": ["Our DFT code, r²SCAN single point with density of states (9 atoms, 324 k-points, 1,600-point k-mesh for the density of states, spin-polarised): 78 s on 16 vCPUs (AMD EPYC)."]}}